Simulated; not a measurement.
{"formula": "La2Zn4Al3Sn", "space_group": "P-4m2", "property": "Bader charges", "method": {"name": "r²SCAN, with Bader's analysis of the density", "program": "our DFT code", "known_error": "In our tests on over 100 crystals, our DFT code's and VASP's mean charges of an element differed by 0.01 e in the median, and by about 0.3 e at most, in perchlorates, where our DFT code's match a calculation with all the electrons."}, "notes": ["Sites are numbered by element in the order of the structure's list, and are given only where an element's atoms differ by 0.05 e or more.", "A Bader charge is not an oxidation state: in a salt it's usually smaller, and in an alloy it also counts how the atoms share the space.", "Our own script averages the atoms' charges, and gives any maximum of the density on a bond between two like atoms of a non-metal or metalloid to those atoms.", "Electrons between the atoms, as in an electride, count as an atom's unless the density has a maximum there.", "The values leave out spin–orbit coupling."], "values": {"mean_charges_e": {"La": 1.42, "Zn": -1.0, "Al": 0.58, "Sn": -0.58}, "charges_of_unlike_sites_e": {"Zn1": -1.05, "Zn2": -1.07, "Zn3": -0.94, "Al1": 0.37, "Al2": 0.69}, "mean_basin_volumes_Å3": {"La": 23.6, "Zn": 21.7, "Al": 15.4, "Sn": 26.6}}, "structure": {"cell": {"a": 4.373, "c": 10.812}, "sites": [["La", "2g", 0, 0.5, 0.2402], ["Zn", "1a", 0, 0, 0], ["Zn", "1b", 0.5, 0.5, 0], ["Zn", "2g", 0, 0.5, 0.6469], ["Al", "1c", 0.5, 0.5, 0.5], ["Al", "2g", 0, 0.5, 0.8758], ["Sn", "1d", 0, 0, 0.5]], "relaxed_in": "r²SCAN", "starting_structure": "a calculated one from the Alexandria database"}, "ground_state": {"method": "r²SCAN", "program": "our DFT code", "energy_above_hull_meV_per_atom": 34, "magnetic_order": "none"}, "run_times": {"this_property": ["Our DFT code, r²SCAN single point with Bader charges (10 atoms, 432 k-points): 38 s on 4 vCPUs (AMD EPYC)."]}}